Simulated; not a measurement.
{"formula": "Rh2AuGa", "space_group": "P4/mmm", "property": "orbital make-up of the electronic states", "method": {"name": "r²SCAN, with Löwdin's projections of the states", "program": "our DFT code", "known_error": "In our tests on 61 crystals, our DFT code and VASP agreed within 0.05 eV on a centre and 1 point on a share nine times in ten, but another choice of orbitals often changes a share by 10 to 60% of itself, and typically moves a centre by 0.1 eV, or by 0.3 for an early metal's d and 0.7 for a metal's p."}, "notes": ["Our DFT code projects the states on free atoms' orbitals, made orthogonal by Löwdin's method, and our own script averages over energy, so counts and shares are approximate.", "A shell's centre is the mean energy of the middle 80% of its filled states, over all its element's atoms, and its marks are the means around their 10% and 90% points. Its count includes its share of the bonds, so a formally empty shell has one too.", "Energies are from the Fermi level, and states are counted down to −12 eV, or −17 for Ga 4s and Ga 4p. A shell may have gaps between its marks, so its centre is a mean and needn't be a level. Weight in a distant band can pull a mark far out, and the centre too.", "Densities of states are of both spins, and are converged to about 5%, except beside narrow peaks and in dips. Those at the Fermi level are averaged over about 0.1 eV, so beside a steep edge they take in its tail.", "The rest of the states lies in shells that aren't named, such as most elements' outer s, or in no orbital, as between the atoms. Most metals' empty p shells aren't projected on, so their neighbours' counts and shares take in part of that weight.", "These states are calculated without spin–orbit coupling, which would split Au 5d."], "structure": {"cell": {"a": 2.945, "c": 6.762}, "sites": [["Rh", "2g", 0, 0, 0.2843], ["Au", "1c", 0.5, 0.5, 0], ["Ga", "1d", 0.5, 0.5, 0.5]], "relaxed_in": "r²SCAN", "starting_structure": "a calculated one from the Alexandria database"}, "values": {"filled_shells": {"Rh 4d": {"electrons_per_atom": 8.4, "centre_eV": -2.17, "lower_mark_eV": -4.9, "upper_mark_eV": -0.4}, "Au 5d": {"electrons_per_atom": 9.7, "centre_eV": -4.09, "lower_mark_eV": -5.6, "upper_mark_eV": -1.5}, "Ga 4s": {"electrons_per_atom": 1.0, "centre_eV": -7.45, "lower_mark_eV": -9.6, "upper_mark_eV": -3.5}, "Ga 4p": {"electrons_per_atom": 2.0, "centre_eV": -4.18, "lower_mark_eV": -7.8, "upper_mark_eV": -1.3}}, "states_at_the_fermi_level_per_eV_per_atom": 0.69, "mean_states_per_eV_per_atom_in_ranges_from_the_fermi_level": {"−1.5 to 0 eV": 1.24, "−0.3 to 0 eV": 1.08, "0 to 0.3 eV": 0.61, "0 to 1.5 eV": 0.36}, "shares_at_the_fermi_level_percent": {"Rh 4d": 76, "Au 5d": 10, "Ga 4p": 6, "Ga 4s": 1, "the rest": 7}, "states_at_the_fermi_level_per_eV_per_atom_of_its_element": {"Rh 4d": 1.06, "Au 5d": 0.28, "Ga 4s": 0.022, "Ga 4p": 0.16}}, "ground_state": {"method": "r²SCAN", "program": "our DFT code", "energy_above_hull_meV_per_atom": 65, "magnetic_order": "none"}, "notes_on_the_results": {"notes": ["Within 1.5 eV of the Fermi level the density of states, per eV and atom and averaged over about 0.1 eV, is highest (1.58) at −0.80 eV. Within 1.5 eV of the Fermi level it is lowest (0.26) at +1.00 eV."]}, "run_times": {"this_property": ["Our DFT code, r²SCAN single point with density of states (4 atoms, 864 k-points, 4,840-point k-mesh for the density of states): 30 s on 4 vCPUs (Intel Xeon)."]}}